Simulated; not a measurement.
{"formula": "ZrPdIn2", "space_group": "Cmcm", "property": "electric field gradients and quadrupole couplings", "method": {"name": "r²SCAN", "program": "our DFT code", "known_error": "In our tests on 74 crystals, 83 quadrupole couplings of various elements lay typically 10% from the measured ones, and within 25% four times in five, though small ones can be far off."}, "notes": ["The gradients are for atoms at rest. Vzz is the tensor's principal value of largest size. A coupling is the size of eQVzz/h, for the isotope's tabulated quadrupole moment Q (Stone, IAEA, INDC(NDS)-0833, 2021).", "Spin–orbit coupling is left out, which can move the gradients at and beside In. In our tests it moved some heavy elements' by next to nothing, and Bi's in Bi₂Se₃ by over half.", "The gradient at Pd is what is left of large parts that cancel. In our repeats of gradients over 0.3 × 10²¹ V/m² that passed our other checks, our DFT code's and VASP's sizes differed by over a quarter at 3 of 36 sites of Pd and 12 of 55 of Pt."], "caution": "Some of these results are doubtful; see the notes after them.", "values": {"sites": {"Zr": {"Vzz_1e21_V_per_m2": -1.99, "asymmetry": 0.57, "isotope": "91Zr", "quadrupole_coupling_size_MHz": 8.47, "highest_NQR_line_MHz": 2.41}, "Pd": {"Vzz_1e21_V_per_m2": 4.21, "asymmetry": 0.06, "isotope": "105Pd", "quadrupole_coupling_size_MHz": 67.2, "highest_NQR_line_MHz": 20.1}, "In": {"Vzz_1e21_V_per_m2": 7.07, "asymmetry": 0.4, "Vzz_axis": "along b", "isotope": "115In", "quadrupole_coupling_size_MHz": 132, "highest_NQR_line_MHz": 21.7}}}, "structure": {"cell": {"a": 4.424, "b": 10.48, "c": 7}, "sites": [["Zr", "4c", 0, 0.0731, 0.25], ["Pd", "4c", 0, 0.7985, 0.25], ["In", "8f", 0, 0.3675, 0.0422]], "relaxed_in": "r²SCAN", "starting_structure": "a calculated one from the Alexandria database"}, "ground_state": {"method": "r²SCAN", "program": "our DFT code", "energy_above_hull_meV_per_atom": 81, "magnetic_order": "none"}, "notes_on_the_results": {"notes": ["By Löwdin's projections, In's p orbital along the axis of Vzz holds 0.72 electrons, and the two across it 0.83 each on average. These counts move charge from anions to cations, so they compare only between sites with like neighbours, and to about 0.03 electron. In our tests an imbalance of under 0.2 electron followed the gradient poorly.", "At Zr and Pd, a coarser mesh of k-points may change the gradient by up to a quarter, or by 0.04 × 10²¹ V/m² where it is small."]}, "run_times": {"this_property": ["Our DFT code, r²SCAN single point with electric field gradients, 2 runs (8 atoms): 16 s (1,344 k-points) and 24 s (2,700 k-points) on 16 vCPUs (Intel Xeon).", "Our DFT code, r²SCAN single point (8 atoms, 576 k-points): 47 s on 4 vCPUs (Intel Xeon).", "Together these used 14 vCPU-minutes."]}}